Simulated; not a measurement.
{"formula": "NiCr2GeO6", "space_group": "R3", "property": "lattice thermal conductivity", "of": {"temperature_K": 600}, "method": {"name": "the phonons' Boltzmann equation with three-phonon, four-phonon and isotope scattering but none by spins, and wave-like tunnelling between branches, on forces from r²SCAN+U", "program": "The DFT code, phono3py 4.13 and FourPhonon 1.3, with our own scripts for the force constants", "known_error": "In our test of r²SCAN near 300 K on 44 crystals that are bonded in three dimensions, it lay typically 13% above single crystals' measured values and 50% above polycrystals', and one in ten was off by a factor of 2. None of those was a metal or a magnet, or held hydrogen."}, "notes": ["The conductivity is a mean over directions, for the perfect lattice as it is at 0 K, whether or not that survives to this temperature.", "The force constants were fitted to the forces in 142 randomly displaced supercells, with Born charges found by perturbation theory with PBEsol+U, on the crystal as relaxed in that, with a U of 2.8 eV on Cr and 6.2 eV on Ni.", "The forces are those of the ferrimagnetic state that was calculated, at 0 K. Heat that the spins carry is left out, and so is their scattering of phonons. That scattering would lower the lattice's part, above all where the spins are disordered. In our test at 300 K, MnF₂, MnO and MnTe, and NiO and Fe₂O₃ with a U, came out at 0.7 to 1.4 times their measured conductivities, but Cr₂O₃ at 3.4 times.", "The strongest bonds set the cubic forces' share, which says little of a loosely held atom.", "The carriers' medians are weighted by the heat that each mode carries, and that of the free path needn't be the product of the other two. These medians follow whichever modes still carry the heat, so more scattering can raise them.", "Branches are counted from the lowest at each wavevector.", "The phonons' mesh has 1,089 wavevectors, and a listed mode's share of the heat is that of all its equivalent wavevectors together. The modes nearest Γ also stand for the longer waves that the mesh misses, so their shares, and those of the lowest frequencies, depend on the mesh.", "Tunnelling between branches is in the conductivity, and is left out of the shares of the heat and of the medians.", "The crystal is taken as perfectly ordered, and any mixing of its elements on one kind of site, as in a solid solution, would usually lower the conductivity, and greatly if their masses differ widely.", "An element's sites are numbered in the order in which the structure lists them.", "The heat capacity and the diffusivity too are the vibrations' alone.", "Wavevectors q are in the reciprocal axes of the conventional cell.", "The remaining notes are on the crystal's structure and ground state.", "In our tests on oxides, the gap in r²SCAN with a U missed measured ones by 0.5 eV on average, and was about as often too wide as too narrow.", "r²SCAN+U can choose the wrong magnetic order, or give one to a crystal that really has none."], "structure": {"cell": {"a": 4.976, "c": 13.542}, "sites": [["Ni", "3a", 0, 0, 0], ["Cr", "3a", 0, 0, 0.2026], ["Cr", "3a", 0, 0, 0.704], ["Ge", "3a", 0, 0, 0.505], ["O", "9b", 0.0104, 0.357, 0.7755], ["O", "9b", 0.045, 0.6753, 0.2689]], "relaxed_in": "r²SCAN+U (U = 2.4 eV on Ni and 1 eV on Cr)", "starting_structure": "a calculated one from the Alexandria database"}, "values": {"conductivity_W_per_m_K": 10, "conductivity_by_axis_W_per_m_K": {"a": 10, "b": 10, "c": 10}, "isotopically_pure_conductivity_W_per_m_K": 11, "conductivity_in_100_nm_grains_W_per_m_K": 6.7, "frequency_below_which_heat_is_carried_in_100_nm_grains_cm-1": {"50%": 119, "90%": 261}, "percent_of_heat_by_the_lowest_three_branches_in_100_nm_grains": 81, "lattice_thermal_diffusivity_mm2_per_s": 2.7, "isochoric_heat_capacity_MJ_per_m3_K": 3.9, "heat_carriers": {"median_free_path_nm": 40, "median_speed_km_per_s": 4.3, "median_lifetime_ps": 7.8, "percent_of_heat_capacity_that_carries_half_the_heat": 0.57}, "frequency_below_which_heat_is_carried_cm-1": {"50%": 90, "90%": 195}, "percent_of_heat_by_frequency_cm-1": {"0 to 50": 17, "50 to 100": 38, "100 to 150": 25, "150 to 200": 10, "200 to 250": 2, "250 to 300": 4, "over 300": 4}, "percent_of_heat_by_branch": {"1": 35, "2": 23, "3": 29, "4": 2, "5": 1, "6": 1, "7 to 30": 8}, "modes_that_carry_the_most_heat": [{"branch": 3, "at": "q = (1/11, 0, 0)", "equivalent_wavevectors": 6, "frequency_cm-1": 58, "speed_km_per_s": 8.2, "lifetime_ps": 31, "percent_of_heat": 7.8}, {"branch": 1, "at": "q = (1/11, 0, 0)", "equivalent_wavevectors": 6, "frequency_cm-1": 31, "speed_km_per_s": 4.4, "lifetime_ps": 60, "percent_of_heat": 4.4}, {"branch": 1, "at": "q = (0, 1/11, 1/3)", "equivalent_wavevectors": 6, "frequency_cm-1": 47, "speed_km_per_s": 4.3, "lifetime_ps": 56, "percent_of_heat": 4.0}, {"branch": 3, "at": "q = (0, 0, 1/3)", "equivalent_wavevectors": 2, "frequency_cm-1": 63, "speed_km_per_s": 7.6, "lifetime_ps": 39, "percent_of_heat": 3.9}, {"branch": 1, "at": "q = (1/11, 0, 1/3)", "equivalent_wavevectors": 6, "frequency_cm-1": 47, "speed_km_per_s": 4.3, "lifetime_ps": 51, "percent_of_heat": 3.6}, {"branch": 3, "at": "q = (1/11, 0, 1/3)", "equivalent_wavevectors": 6, "frequency_cm-1": 87, "speed_km_per_s": 7.8, "lifetime_ps": 9.5, "percent_of_heat": 2.2}, {"branch": 2, "at": "q = (1/11, 0, 0)", "equivalent_wavevectors": 6, "frequency_cm-1": 34, "speed_km_per_s": 4.7, "lifetime_ps": 25, "percent_of_heat": 2.2}, {"branch": 3, "at": "q = (1/11, 1/11, 0)", "equivalent_wavevectors": 6, "frequency_cm-1": 100, "speed_km_per_s": 7.9, "lifetime_ps": 10, "percent_of_heat": 2.0}], "heat_capacity_weighted_anharmonic_linewidth_percent_of_frequency": 2.0, "cubic_forces_at_classical_thermal_displacements_percent_of_harmonic": 18, "four_phonon_percent_of_heat_carrying_phonons_scattering": 5, "tunnelling_percent_of_conductivity": 4}, "ground_state": {"method": "r²SCAN+U", "program": "dft", "energy_above_hull_meV_per_atom": 25, "magnetic_order": "ferrimagnetic"}, "notes_on_the_results": {"notes": ["The conductivity would be 5% higher without four-phonon scattering, and unchanged in the relaxation-time approximation.", "Our own correction for the longest sound waves, which phono3py's mesh samples poorly, gives 14% of the conductivity.", "The grains' walls are taken to scatter every phonon. The conductivity in grains includes 0.45 W/(m K) of tunnelling, which was calculated again with the walls' scattering added to the modes' widths.", "Tunnelling isn't calculated again for the mean values without four-phonon scattering and with one isotope of each element, but is held at 0.45 W/(m K).", "By the fitted force constants, the lowest optical mode at Γ is 202 cm⁻¹, moving the atoms mostly along c, with 54% of its kinetic energy on Ni, 22% on Ge and 21% on Cr (13% on Cr2); and the lowest mode of the waves that double the cell, at q = (0, 1/2, 1), is 147 cm⁻¹, with 29% of its kinetic energy on Ni, 27% on Cr (14% on Cr1 and 12% on Cr2), 24% on Ge and 21% on O (10% on O1 and 10% on O2). A mode can be low because its atoms are heavy, so these shares needn't show which atom is held most loosely.", "A separate calculation of its harmonic spectrum, by frozen waves, found no imaginary mode at its own wavevectors."]}, "run_times": {"this_property": ["Drawing of randomly displaced supercells: 2 s on 4 vCPUs (AMD EPYC).", "r²SCAN+U single point, 114 runs (spin-polarised): from 7 s (30 atoms, 18 k-points) to 24 s (50 atoms, 12 k-points) on 16 vCPUs (AMD EPYC), summing to 28 min.", "r²SCAN+U single point, 32 runs (spin-polarised): from 23 s (30 atoms, 9 k-points) to 36 s (40 atoms, 2×2×2 k-mesh) on 4 vCPUs (AMD EPYC), summing to 16 min.", "PBEsol+U single point, 2 runs (10 atoms, spin-polarised): 9 s (98 k-points) and 24 s (432 k-points) on 4 vCPUs (AMD EPYC).", "PBEsol+U relaxation (10 atoms, 98 k-points, spin-polarised, 5 steps): 15 s on 4 vCPUs (AMD EPYC).", "PBEsol+U single point with band energies (10 atoms, 432 k-points, bands at 113 k-points, spin-polarised): 13 s on 16 vCPUs (AMD EPYC).", "PBEsol+U single point with band energies, 2 runs (10 atoms, 432 k-points, spin-polarised): 23 s (bands at 15 k-points) and 28 s (bands at 37 k-points) on 4 vCPUs (AMD EPYC).", "PBEsol+U DFPT permittivity and Born charges with their ground state (10 atoms, 196 k-points, further k-points of its own for the field's response, spin-polarised): 23 s on 16 vCPUs (AMD EPYC).", "phono3py and FourPhonon, phonon Boltzmann transport with three-phonon scattering and randomly sampled four-phonon processes, after a fit of force constants to given forces (10 atoms, 1,089 three-phonon q-points): 4.6 min on 16 vCPUs (Intel Xeon).", "Together these used 10 vCPU-hours."]}}